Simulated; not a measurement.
{"formula": "K2Ag2GeS4", "space_group": "Fddd", "property": "refractive index and optical absorption", "method": {"name": "r²SCAN by independent particles, moved to HSE06's gap, without excitons, local fields, phonons or spin–orbit coupling", "program": "dft", "known_error": "In our tests on 54 crystals with direct gaps over 1.2 eV, it missed the refractive index measured below the gap by 3% on average, while Abbe numbers were about a quarter too high, and absorption near the edge was often only half the measured."}, "notes": ["The onsets share the error of HSE06's gap. In our tests on 80 compounds of Cu or Ag, HSE06 missed the measured gap by 0.35 eV on average, and was usually too narrow.", "The remaining notes are on the crystal's structure and ground state.", "The crystal's relaxation began in space group C2/c with 18 atoms in the primitive cell, and ended within 0.03 Å of the higher symmetry of space group Fddd.", "r²SCAN puts Cu's and Ag's filled d levels too high, so such a compound's gap is typically 0.6 to 1.1 eV too narrow, and can close."], "values": {"refractive_index_at_long_wavelengths": 2.2, "electronic_permittivity": 4.84, "refractive_index_at_589_nm": 2.32, "refractive_index_at_589_nm_by_polarisation": {"along a": 2.31, "along b": 2.28, "along c": 2.35}, "birefringence_at_long_wavelengths": 0.04, "birefringence_at_589_nm": 0.074, "abbe_number": 13, "onset_of_direct_absorption_at_1_per_μm_eV": 3.17, "onset_above_band_gap_eV": 0.38, "onset_of_direct_absorption_at_10_per_μm_eV": 3.68, "direct_absorption_at_589_nm_per_μm": 0, "efficiency_of_an_ideal_solar_cell_0.5_μm_thick_by_direct_absorption_percent": 2.6}, "structure": {"origin_choice": 2, "cell": {"a": 6.378, "b": 13.378, "c": 21.075}, "sites": [["K", "16g", 0.125, 0.125, 0.3123], ["Ag", "16g", 0.125, 0.125, 0.5516], ["Ge", "8a", 0.125, 0.125, 0.125], ["S", "32h", 0.0668, 0.273, 0.4357]], "relaxed_in": "r²SCAN", "starting_structure": "a measured one from the Crystallography Open Database"}, "ground_state": {"method": "r²SCAN", "program": "dft", "energy_above_hull_meV_per_atom": 0, "magnetic_order": "none"}, "notes_on_the_results": {"notes": ["Every transition is moved up by 0.66 eV, which makes the least direct gap 2.80 eV, as in HSE06. That is also its band gap.", "The transition across r²SCAN's least direct gap, at Γ, is forbidden or nearly so: its Kane energy 2|p|²/m is under 0.01 eV. The first transition at that point whose mean Kane energy is 1 eV or more lies 0.32 eV higher.", "Direct absorption that is under 1 per μm, but can still matter in a thick piece, begins at the least direct gap of 2.80 eV.", "Some polarisation reaches 1 per μm at 3.12 eV, and at 3.55 eV all of them do, a spread of 0.43 eV. By axis, it is first reached at 3.54 eV along a, 3.55 eV along b and 3.12 eV along c.", "Up to 10 eV, the mean ε₂, smoothed, has a peak of 7.1 at 6.1 eV.", "Sunlight (AM1.5G) offers 3.1 mA/cm² above the band gap of 2.80 eV, of which a film 500 nm thick on a mirror, with no reflection at its front, absorbs 1.1. With only the radiative loss of a perfect absorber with that gap, a film's efficiency would be 2.6%."]}, "run_times": {"this_property": ["HSE06 single point with band energies (18 atoms, 24 k-points, bands at 4 k-points): 44 s on 16 vCPUs (AMD EPYC).", "r²SCAN single point with independent-particle optics, 2 runs (18 atoms, 48 k-points): 34 s (1 k-point for the optics, 32 empty bands) and 14 min (82 empty bands) on 4 vCPUs (AMD EPYC).", "Together these used 71 vCPU-minutes."]}}